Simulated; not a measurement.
{"formula": "Cs2KPdF6", "space_group": "I4/mmm", "property": "magnetic ground state among collinear orders", "method": {"name": "r²SCAN", "program": "dft", "known_error": "On insulators without a U in our tests, it told rightly whether a magnet has a net moment or is an antiferromagnet in 124 of 135, missed measured ordered moments by 0.4 μB on average, and gave an order to 9 of 22 that really have none. Its competing phases and elements may have used any of our builds. Put on one zero, their energies agreed within 0.13 meV per atom in nine of ten, but about one magnetic run in fifty ended in another state."}, "notes": ["The moments are spins alone, and a site's is that within a sphere whose radius is about 0.4 of its atom's shortest bond.", "A label such as F1 counts that element's sites, in the structure's order."], "caution": "Some of these results are doubtful; see the notes after them.", "structure": {"cell": {"a": 6.364, "c": 9.437}, "sites": [["Cs", "4d", 0, 0.5, 0.25], ["K", "2a", 0, 0, 0], ["Pd", "2b", 0, 0, 0.5], ["F", "4e", 0, 0, 0.2684], ["F", "8h", 0.2816, 0.2816, 0]], "relaxed_in": "r²SCAN", "starting_structure": "a calculated one from the Materials Project"}, "values": {"magnetic_order": "antiferromagnetic", "kind_of_order_is_decided_in_this_method": true, "net_moment_μB_per_formula_unit": 0.0, "site_moments_μB": {"Pd": [0.61, -0.61], "F1": [0.13, -0.13]}, "list_of_orders": [{"order": "the ground state's order (spins opposed in half of the Pd–Pd pairs at 6.36 Å and half at 6.52 Å)", "energy_meV_per_magnetic_atom": -0.6}, {"order": "spins opposed in none of the Pd–Pd pairs at 6.36 Å and all at 6.52 Å", "energy_meV_per_magnetic_atom": -0.1}, {"order": "spins opposed in all of the Pd–Pd pairs at 6.36 Å and half at 6.52 Å", "energy_meV_per_magnetic_atom": -0.1}, {"order": "parallel spins", "energy_meV_per_magnetic_atom": 0}]}, "ground_state": {"method": "r²SCAN", "program": "dft", "energy_above_hull_meV_per_atom": 0}, "notes_on_the_results": {"notes": ["By their coarse meshes of k-points, the list's energies can be several meV off.", "The lowest orders that were compared lie within 1 meV per magnetic atom of each other, so in this method the crystal would order only below about 10 K, if at all, unless other pairs of spins couple more strongly.", "Learned potentials relaxed some other structures of this formula and put them higher, and DFT didn't calculate them, so one may still be lower.", "Spins are opposed in half of the Pd–Pd pairs at 6.36 Å and in half at 6.52 Å. The spins form alternating (101) layers, 5.3 Å apart. With its spins parallel, the net moment is 1.00 μB per formula unit, which counts the spin outside the spheres too.", "This is the lowest state found from five collinear starts. The list's distances and energies, per Pd, are from rougher runs with fewer k-points, on the structure relaxed from parallel spins. With the full k-points, and relaxed only where that promised a gain, this state lies 0.6 meV per Pd below parallel spins. Relaxing this order promised next to no gain, so its structure is the one to which the parallel start relaxed. The list leaves out the state without moments, which lies at +401.", "Without a U, the gap in r²SCAN of a compound with moments on an open d shell can be several times too narrow."]}}